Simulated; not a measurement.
{"formula": "Ra2CePtO6", "space_group": "Fm-3m", "property": "relaxed structure and formation energy", "method": {"name": "r²SCAN", "program": "our DFT code", "known_error": "On oxides and halides in our tests, it missed measured formation enthalpies by 0.07 eV per atom and volumes by 1% on average."}, "notes": ["A learned potential took the relaxation's first steps, and DFT finished it. No distortion of lower symmetry was looked for, except any that an order of spins or orbitals brings, so the crystal may be unstable against one.", "The values with spin–orbit coupling rest on a further run, with no atom moved. All the others leave it out. In our tests on six compounds, our DFT code and VASP differed by 0.01 eV per atom on average in the coupling's effect on the formation energy.", "The hull is built from a list of measured and predicted phases of these elements, in the same method. Most of those were relaxed by a learned potential and then loosely by DFT, which in a few left the potential's cell as it was.", "In our tests the cohesive energies of 22 transition metals missed by 0.4 eV per atom on average, and a compound carries its elements' errors in proportion.", "The formation energy is relative to bcc Ra, fcc Ce, fcc Pt and O₂ molecules.", "Our list of phases has no other structure of this formula, so none was compared.", "Nearly all the compounds of Ra from which the hull is built are copies of like elements' compounds, so a missing competing phase is likelier than usual.", "Radium has no stable isotope, so this crystal is radioactive.", "In our tests on compounds of Rh, Ir, Pd, Pt or Au with oxygen or a halogen, the gap in r²SCAN was typically 30 to 50% narrower than HSE06's, which may itself be too wide.", "With spin–orbit coupling a gap in r²SCAN is usually too narrow, so it needn't be nearer the real one than the gap without."], "values": {"formation_energy_eV_per_atom": -2.575, "energy_above_hull_meV_per_atom": 0, "cohesive_energy_eV_per_atom": 5.54, "band_gap_eV": 1.56, "gap_is_direct": false, "least_direct_gap_eV": 1.58, "density_g_per_cm3": 9.5, "volume_Å3_per_atom": 15.44, "magnetic_order": "none", "formation_energy_with_spin_orbit_eV_per_atom": -2.586, "band_gap_with_spin_orbit_eV": 1.32, "least_direct_gap_with_spin_orbit_eV": 1.32, "dimensions_of_bonding": 3, "is_polar": false, "nearest_neighbours_Å": {"Pt–O": 2.03, "Ce–O": 2.23, "Ra–O": 3.01}, "neighbours": {"Ra": "12 O at 3.01 Å [RaO₁₂ cuboctahedron]", "Ce": "6 O at 2.23 Å [CeO₆ octahedron]", "Pt": "6 O at 2.03 Å [PtO₆ octahedron]", "O": "1 Pt at 2.03 Å, 1 Ce at 2.23 Å and 4 Ra at 3.01 Å"}, "shortest_distances_of_other_pairs_Å": {"Ra–Ce": 3.69, "Ra–Pt": 3.69}, "lowest_mixture_of_other_formulas": [{"formula": "RaCeO3", "space_group": "Imma", "share_of_atoms": 0.5, "formation_energy_eV_per_atom": -3.37, "structure_is_by_analogy": true}, {"formula": "RaPtO3", "space_group": "P6_3mc", "share_of_atoms": 0.5, "formation_energy_eV_per_atom": -1.671, "structure_is_by_analogy": true}], "energy_above_that_mixture_meV_per_atom": -55}, "structure": {"cell": {"a": 8.517}, "sites": [["Ra", "8c", 0.25, 0.25, 0.25], ["Ce", "4a", 0, 0, 0], ["Pt", "4b", 0.5, 0.5, 0.5], ["O", "24e", 0.2615, 0, 0]], "relaxed_in": "r²SCAN", "before_relaxation": {"source": "a guess, made by putting other elements into another crystal's structure, with its cell estimated from like compounds, by learned potentials and a fit to DFT's volumes", "space_group": "Fm-3m", "cell": {"a": 8.522}, "sites": [["Ra", "8c", 0.25, 0.25, 0.25], ["Ce", "4a", 0, 0, 0], ["Pt", "4b", 0.5, 0.5, 0.5], ["O", "24e", 0.2613, 0, 0]]}}, "notes_on_the_results": {"notes": ["Through its 12 O, Ra shares faces with 6 Ra, 4 Ce and 4 Pt, and corners with 12 Ra. Through its 6 O, Ce shares faces with 8 Ra, and corners with 6 Pt. Through its 6 O, Pt shares faces with 8 Ra, and corners with 6 Ce.", "The relaxed crystal is itself among the listed phases, one built by analogy with a form of Ba₂CePtO₆.", "No moments survive from a start with parallel spins.", "The band gap is indirect, from X to Γ. The least direct gap lies at X."]}, "run_times": {"relaxation_and_ground_state": ["The learned potential PET-MAD, first guess at the structure, which DFT may not use (10 atoms): 11 s on 4 vCPUs (AMD EPYC).", "Our DFT code, r²SCAN single point, 3 runs (10 atoms): from 4 s (4×4×4 k-mesh) to 9 s (4×4×4 k-mesh, spin-polarised) on 4 vCPUs (AMD EPYC), summing to 20 s.", "Our DFT code, r²SCAN relaxation (10 atoms, 4×4×4 k-mesh, 5 steps): 13 s on 4 vCPUs (AMD EPYC).", "Our DFT code, r²SCAN single point with band energies, 2 runs (10 atoms, 4×4×4 k-mesh): 6 s (bands at 32 k-points) and 10 s (bands at 12 k-points) on 4 vCPUs.", "Our DFT code, r²SCAN+SOC single point with band energies (10 atoms, 4×4×4 k-mesh, bands at 9 k-points): 34 s on 4 vCPUs (AMD EPYC).", "Our DFT code, r²SCAN+SOC single point with band energies (10 atoms, 4×4×4 k-mesh, with a search for the band edges over many further k-points): 42 s on 16 vCPUs (Intel Xeon).", "Together these used 17 vCPU-minutes."]}}